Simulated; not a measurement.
{"formula": "MoPt2", "space_group": "Immm", "property": "core-level shift in X-ray photoemission", "of": {"line": "Mo 3d", "reference": "molybdenum, in space group 229"}, "method": {"name": "r²SCAN without spin–orbit coupling, with a core electron lifted to the Fermi level on one atom in a supercell of 27 atoms, and the valence electrons relaxed (ΔSCF). Our own script subtracts the reference crystal's result", "program": "VASP 6.6.1", "known_error": "In our tests on 43 lines of metals it missed the measured shifts by 0.3 eV on average, and Pd's and Pt's in intermetallics were about 0.6 too high."}, "notes": ["A positive shift is a higher binding energy than the reference's. The initial-state part is from the level's depth in the ground state, and the screening part is positive where the hole is screened less well than in the reference. Satellites, vibrations and surfaces are left out.", "The level's depth is from the crystal's own cell, and the screening part from two runs of the supercell with the same settings, with the hole and without. There the hole's atom is a species of its own, and the others may have softer PAW files.", "The reference was calculated at its measured structure."], "structure": {"cell": {"a": 2.761, "b": 3.952, "c": 8.308}, "sites": [["Mo", "2a", 0, 0, 0], ["Pt", "4i", 0, 0, 0.3367]], "relaxed_in": "r²SCAN", "starting_structure": "a calculated one from the Materials Project"}, "values": {"binding_energy_from_the_fermi_level_eV": 228.15, "binding_energy_shift_eV": 0.25, "initial_state_part_eV": 0.58, "screening_part_eV": -0.32, "counted_from": "the Fermi level", "reference_counted_from": "the Fermi level"}, "ground_state": {"method": "r²SCAN", "program": "our DFT code", "energy_above_hull_meV_per_atom": 0, "magnetic_order": "none"}, "run_times": {"this_property": ["VASP, r²SCAN ground state with its core levels, 2 runs: 26 s (1 atom, 24×24×24 k-mesh) and 1.8 min (3 atoms, 4,608 k-points) on 16 vCPUs (AMD EPYC).", "VASP, r²SCAN ΔSCF core-level binding energy from a ground state and a core-hole run, 2 runs (27 atoms): 4.3 min (4×4×4 k-mesh) and 7.8 min (72 k-points) on 16 vCPUs (AMD EPYC).", "Together these used 3.8 vCPU-hours.", "Its runs, timed or not, include those on its reference."]}}